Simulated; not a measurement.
{"material": "amorphous B₀.₆Ga₀.₄O₁.₅ on InAs", "family": "amorphous insulators on silicon, germanium and other cubic channels", "design": {"channel": "InAs", "host": "B", "guest": "Ga", "share": 0.4, "nitrogen": 0}, "what": "band alignment of amorphous B₀.₆Ga₀.₄O₁.₅ and InAs(001), as the mean of 10 stacks", "method": "A stack is periodic, with two abrupt interfaces on InAs(001), and has no native oxide, interlayer, hydrogen or fixed charge. Both of the channel's faces end in In. The insulator has just enough extra anions to take the electrons of the faces' cut bonds. The insulator was melted and quenched between the faces by the learned potential PET-MAD, with every mass set to 25 u, under restraints that keep the channel whole, its back bonds free of anions, the anions apart and the film unpolarised. Then r²SCAN relaxed it for up to about eight steps at one k-point, with the channel's inner planes held, and lined up the two sides by the potentials at their atoms. The insulator's edges are medians over 6 cells of the glass alone, which PET-MAD quenched and r²SCAN relaxed. They are from PBE0 with 1/ε∞ of exact exchange, in one snapshot of PET-MAD's zero-point and 300 K vibrations. The channel's edges are HSE06's at r²SCAN's lattice, with the valence edge raised as spin–orbit coupling raises r²SCAN's. The code is our DFT code, but for the channel's lattice and spin–orbit shift and the glass's ε∞, which are VASP's. The optical permittivity is from r²SCAN in VASP.", "check_against_measurements": {"summary": "This method failed its check, against internal photoemission from one group on 12 channels and photoemission from seven groups on silicon. Between channels, a change in the insulator's conduction edge over the channel's valence edge was 0.68 eV off (root mean square), where 0.5 was allowed and predicting no change gives 0.70. A change of insulator was 0.69 eV off for electrons, against 0.64, and 0.87 for holes, against 0.92. Without silica, both were about twice as far off as predicting no change. Against internal photoemission, the conduction edges of insulators other than silica lay 0.5 eV too low on silicon, on average, and 0.5 eV too high on germanium. Barriers for holes were 0.7 eV too high on average, and Al₂O₃'s and HfO₂'s on silicon 0.9 to 2.3 eV too high. Nine of the alloy channels weren't compared, SiGe among them. The channel's gap, which the barrier for electrons subtracts, is unchecked, as are the density, the permittivity and the bonds.", "properties": {}}, "caveats": ["The potential feels no long-range field, and it sets where the ions near the interface end up, and so the interface's dipole. Melting eight pairs again in r²SCAN moved their mean barriers by up to 0.7 eV, and the standard errors leave that out.", "A stack has a gap if r²SCAN gives it over 0.3 eV at its one k-point. The others are averaged in, and the mean is unsound if they are the majority.", "By our own rule, a cell is partly crystallised if its cations' strongest Bragg peak is over half a perfect crystal's. Glassy ones have 0.15 to 0.4 of it, and some lie between.", "The hybrid's gaps of these glasses can miss those of real films by about 2 eV either way. Silica's is 9.9 eV against a measured 8.9 (Afanas'ev and Stesmans, 2000)."], "percent_of_stacks_with_a_gap": 100.0, "channel_gap_ev": 0.236, "values": {"electron_barrier_ev": 3.417, "hole_barrier_ev": 3.695, "insulator_gap_ev": 7.348, "density_g_cm3": 2.919, "optical_permittivity": 2.429}, "standard_errors_of_sampling": {"electron_barrier_ev": 0.14, "hole_barrier_ev": 0.127, "insulator_gap_ev": 0.144, "density_g_cm3": 0.048, "optical_permittivity": 0.036}, "standard_deviation_between_stacks_ev": 0.319, "with_the_glass_edges_from": {"r2scan": {"electron_barrier_ev": 2.406, "hole_barrier_ev": 1.528}, "hse06": {"electron_barrier_ev": 2.774, "hole_barrier_ev": 2.39}, "dielectric_dependent_pbe0_at_rest": {"electron_barrier_ev": 3.709, "hole_barrier_ev": 3.909}}, "partly_crystallised_but_counted_with_the_rest": {"stacks": "0 of 10", "cells_of_the_glass": "0 of 6"}, "definitions": "The barrier for holes is the channel's valence edge less the insulator's, and that for electrons is the insulator's conduction edge less the channel's. By our own rule, the glass's valence edge passes over one filled level for every 20 anions, which in oxides usually puts it 0.2 to 0.7 eV under the highest, and with nitrogen can put it further. Its conduction edge passes over up to as many empty levels that are spread over fewer than ten atoms.", "run_times": ["r²SCAN and HSE06 on the channel's crystal in our DFT code (8 atoms): 52 s on 16 vCPUs (AMD EPYC).", "melt, quench and vibrations of the glass with PET-MAD, 6 runs (125 atoms): 2,158 to 3,386 s each on 4 vCPUs (AMD EPYC).", "r²SCAN relaxation of the glass in our DFT code, 6 runs (125 atoms): 205 to 811 s each on 16 vCPUs (AMD EPYC, Intel Xeon).", "levels of the glass in our DFT code, once with HSE06 and twice with dielectric-dependent PBE0, 6 runs (125 atoms): 286 to 542 s each on 16 vCPUs (AMD EPYC).", "melt and quench of the insulator on the channel with PET-MAD, 10 runs (295 atoms): 752 to 2,390 s each on 16 vCPUs (AMD EPYC, Intel Xeon).", "r²SCAN relaxation of the stack in our DFT code, 10 runs (295 atoms): 322 to 538 s each on 16 vCPUs (AMD EPYC, Intel Xeon)."]}